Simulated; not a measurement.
{"formula": "W2Co3Si", "space_group": "P6_3/mmc", "property": "magnetic ordering temperature, exchange couplings and magnons", "method": {"name": "r²SCAN linear response, with a classical Monte Carlo", "program": "The DFT code and UppASD 6.0.2"}, "notes": ["The spins are turned slightly, with all the electrons free to relax, and the energy is mapped on E = −Σ J e·e over pairs of unit vectors, so a positive J favours parallel spins.", "The model leaves out anisotropy, which can hold a collinear order against a small gain.", "The Curie–Weiss temperature is much rougher than an ordering temperature, and can have the wrong sign where couplings compete.", "A coupling's neighbours are the number of such pairs that an atom of its first site has, on average.", "The values leave out spin–orbit coupling.", "The remaining notes are on the crystal's structure and ground state.", "r²SCAN puts the magnetic metals Cr, Fe and Co too low in energy beside many of their compounds, so one that has been made can seem unstable, most of all where that element is among its competing phases."], "caution": "Some of these results are doubtful; see the notes after them.", "structure": {"cell": {"a": 4.714, "c": 7.373}, "sites": [["W", "4f", "1/3", "2/3", 0.0641], ["Co", "6h", 0.8294, 0.6588, 0.25], ["Si", "2a", 0, 0, 0]], "relaxed_in": "r²SCAN", "starting_structure": "a calculated one, made by putting other elements into a structure from the Materials Project or the Crystallography Open Database and relaxing it with the learned potential PET-OMat"}, "values": {"curie_temperature_K": null, "mean_field_temperature_K": null, "curie_weiss_temperature_K": 11, "model_keeps_the_order": false, "magnon_bandwidth_meV": null, "mean_spins_with_what_they_induce_μB": {"Co": 0.27}, "chief_couplings": [{"pair": "Co–Co", "distance_Å": 2.3, "neighbours": 2, "J_meV": -1.86}, {"pair": "Co–Co", "distance_Å": 2.41, "neighbours": 2, "J_meV": 0.45}, {"pair": "Co–Co", "distance_Å": 3.94, "neighbours": 4, "J_meV": -0.01}, {"pair": "Co–Co", "distance_Å": 4.08, "neighbours": 4, "J_meV": 0.13}, {"pair": "Co–Co", "distance_Å": 4.56, "neighbours": 4, "J_meV": 0.5}, {"pair": "Co–Co", "distance_Å": 4.62, "neighbours": 2, "J_meV": -0.2}, {"pair": "Co–Co", "distance_Å": 4.71, "neighbours": 4, "J_meV": -0.44}, {"pair": "Co–Co", "distance_Å": 4.71, "neighbours": 2, "J_meV": 0.18}, {"pair": "Co–Co", "distance_Å": 7.01, "neighbours": 2, "J_meV": 0.31}, {"pair": "Co–Co", "distance_Å": 7.01, "neighbours": 8, "J_meV": -0.02}]}, "ground_state": {"method": "r²SCAN", "program": "dft", "energy_above_hull_meV_per_atom": 24, "magnetic_order": "ferromagnetic", "kind_of_order_is_decided_in_this_method": false}, "notes_on_the_results": {"notes": ["No d or f shell in it has a moment of over 0.25 μB, so the model takes the atoms with the largest moments for its spins. Such moments needn't act as rigid spins, so its temperatures may be far off.", "In this calculation it is a metal.", "All of one atom's couplings add up to: Co +2.77 meV. The model fades them out between 12 and 24 Å, and each sum is of the faded ones, though the chief couplings are given whole. Couplings that aren't listed change these sums markedly.", "Cooled in UppASD, the model ends in a spiral or canted state, 1.7 meV per spin below this order. That gain is 54.8% of the cooled state's energy. In that state the Co–Co pairs at 2.30 Å that are parallel in this order have a mean cosine of −0.47, and the Co–Co pairs at 4.71 Å that are parallel in this order have a mean cosine of −0.27.", "In a classical Monte Carlo (UppASD) the cooled state orders at 14 K, against 24 K in mean field. Since that state isn't the collinear order that was calculated, neither of its temperatures is given as a value. Couplings from small turns may not hold so far from the calculated order, so they suggest only that turning some spins would lower it. Moments this small change their size as they turn, which the model leaves out, so the temperatures may be wrong by a factor of two or more.", "The response is on a k-mesh of 847 points, with a smearing of 0.1 eV.", "A metal's distant couplings converge slowly. In our test on 142 metals of up to 16 atoms, by the force theorem, a k-mesh 1.5 times as fine, with the couplings faded out by 36 Å, changed the mean-field temperature by a median 1%. It changed those stiffnesses and magnon speeds that we would give as values by a median 3%, and one in ten by over 14%, and it reversed the order's stability against small turns in 9 of the metals.", "The remaining notes are on the crystal's structure and ground state.", "Another structure of this formula, one from our own calculations in space group Cmcm, lies 14 meV per atom below the crystal.", "The magnetic order is undecided, since the lowest states are too close to rank with confidence. DFT often gives a metal weak moments that the real one lacks, so this one's may not be real."]}, "run_times": {"this_property": ["r²SCAN single point (12 atoms, 144 k-points, spin-polarised, light settings): 11 s on 4 vCPUs (AMD EPYC).", "r²SCAN single point with exchange couplings (12 atoms, 847 k-points, spin-polarised): 23 min on 16 vCPUs (Intel Xeon).", "UppASD, classical Heisenberg Monte Carlo temperature scan with the model's ground state (6 spins and 7,422 couplings per cell, supercells of some thousands of spins): 19 min on 4 vCPUs (AMD EPYC).", "Together these used 7.5 vCPU-hours."]}}